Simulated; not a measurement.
{"formula": "Ti8AlBi2", "space_group": "C2/m", "property": "plasma frequency and Fermi velocity", "method": {"name": "r²SCAN", "program": "The DFT code and BoltzTraP2 26.3.1", "known_error": "In our tests on 28 metals, its plasma frequencies missed the measured ones by 13% in the median and were mostly too high, most of all in the magnets Fe and FeSn, at 1.7 and 2.6 times the measured."}, "notes": ["BoltzTraP2 interpolated the bands from 2102 irreducible k-points. The sums over the Fermi surface are at 300 K, without spin–orbit coupling, averaged over magnetic domains. The plasma frequency is Drude's, unscreened. All electrons are taken to have one mean free path λ, which isn't calculated. Correlations that make electrons heavier are left out.", "These are the figures of the magnetic order that is given, and can change much with that order.", "The remaining notes are on the crystal's structure and ground state.", "r²SCAN can give a metal moments that are too large, or that the real one lacks, and can choose the wrong order."], "caution": "The crystal's structure or ground state is in some doubt; see the notes after the results.", "values": {"plasma_frequency_eV": 1.23, "rms_fermi_velocity_1e5_m_per_s": 1.47, "resistivity_times_mean_free_path_1e-16_ohm_m2": 52.1, "lowest_plasma_frequency_eV": 1.12, "highest_plasma_frequency_eV": 1.33, "resistivity_times_mean_free_path_along_best_axis_1e-16_ohm_m2": 45.9, "resistivity_times_mean_free_path_along_worst_axis_1e-16_ohm_m2": 61.9}, "structure": {"cell": {"a": 15.979, "b": 3.872, "c": 7.096, "beta": 110.24}, "sites": [["Ti", "4i", 0.0754, 0, 0.4433], ["Ti", "4i", 0.1709, 0, 0.9256], ["Ti", "4i", 0.3657, 0, 0.8025], ["Ti", "4i", 0.4593, 0, 0.2416], ["Al", "2a", 0, 0, 0], ["Bi", "4i", 0.2915, 0, 0.3384]], "relaxed_in": "r²SCAN", "starting_structure": "a calculated one from the Alexandria database"}, "ground_state": {"method": "r²SCAN", "program": "dft", "energy_above_hull_meV_per_atom": 48, "magnetic_order": "antiferromagnetic"}, "notes_on_the_results": {"notes": ["The plasma frequency is 1.33 eV at 7° from the normal to the ab plane, 1.22 along b and 1.12 at 7° from a, with a root mean square of 1.23. On their own k-mesh, these sums have 0.50 states per eV and atom at the Fermi level.", "The resistivity times λ is 45.9 × 10⁻¹⁶ Ω m² at 15° from the normal to the ab plane, 51.0 along b and 61.9 at 15° from a, with a harmonic mean of 52.1.", "The remaining notes are on the crystal's structure and ground state.", "In its magnetic order, a distortion strains the crystal by up to 0.3% and shifts atoms by up to 0.02 Å, which is averaged out in the structure that is given."]}, "run_times": {"this_property": ["r²SCAN single point with band energies, 12 runs (22 atoms, 240 k-points, spin-polarised): from 1.8 min (bands at 106 k-points) to 4.2 min (bands at 320 k-points) on 16 vCPUs (AMD EPYC), summing to 38 min.", "BoltzTraP2, band interpolation and Boltzmann transport, 4 runs (22 atoms): from 5 s (22 bands, 106 irreducible k-points) to 23 s (24 bands, 2,102 irreducible k-points) on 4 vCPUs (AMD EPYC), summing to 41 s.", "Together these used 10 vCPU-hours."]}}